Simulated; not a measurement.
{"formula": "BaMgAgAl2", "space_group": "Imm2", "property": "optical response and colour of a metal", "method": {"name": "r²SCAN", "program": "dft", "known_error": "In our tests on 21 metals, its reflectance near 633 nm missed the measured one by 4 percentage points in the median, but by 19 to 28 in copper, TiN and AuAl₂, and in an earlier test by 38 in VN."}, "notes": ["The spectrum is that of independent particles, without local fields or spin–orbit coupling. The free electrons' damping isn't calculated, but taken as 0.1 eV. The transitions between bands are smeared by 0.1 eV, and their lifetimes, which would smooth peaks and dips, are left out.", "A reflectance is a flat surface's at normal incidence, and the colour is that of its mirror reflection in daylight. They and ε are means over polarisations. The film is free-standing and has that mean ε, and the sunlight is AM1.5G. The sphere is far smaller than the wavelength, and a value for a range is a mean over photon energy. The dip is the lowest clear local minimum from 390 to 750 nm, and its place is only rough.", "r²SCAN puts the filled d bands of Ag too high, so any transitions from them begin too low, in a true metal by some tenths of an eV. These are the figures of the magnetic order that is given, and can change much with that order. The plasma energy and colour can be far off if the moments are false.", "The lowest plasmon is taken as the first energy at which ε₁ rises through zero with an ε₂ under 2, or under 5 if that zero is sharp. The strongest peak of energy loss can lie far higher. Over 8 eV ε₁ often grazes zero, so the plasmon can be many eV wide, and another zero could have counted. Its energy hasn't been tested against measurement."], "caution": "The crystal's structure or ground state is in some doubt; see the notes after the results.", "values": {"unscreened_plasma_energy_of_free_electrons_eV": 4.29, "least_unscreened_plasma_energy_over_polarisations_eV": 4.06, "polarisation_of_plasmon_and_onset": "along c", "lowest_plasmon_eV": 10.54, "interband_onset_eV": null, "reflectance_percent": {"450 nm": 54, "550 nm": 60, "633 nm": 57, "650 nm": 56}, "permittivity_at_633_nm": {"ε1": -1.4, "ε2": 23}, "dip_in_reflectance": {"wavelength_nm": 410, "reflectance_percent": 52}, "interband_ε2": {"0.5 eV": 29, "0.75 eV": 32, "1 eV": 29, "1.25 eV": 26, "1.5 eV": 20, "2 eV": 23, "3 eV": 12, "5 eV": 3.5}, "plasmonic_quality_−ε1/ε2_at_633_nm": 0.06, "colour_CIELAB": {"L*": 81, "a*": -2, "b*": 4, "C*": 5}, "sunlight_absorbed_by_an_opaque_piece_percent": 40, "daylight_through_a_10_nm_film_percent": 24, "width_of_hyperbolic_range_eV": 0.0, "absorption_of_a_small_sphere_in_water_um2_per_um3": {"400 to 700 nm": 18, "700 to 1350 nm": 6.0}, "mean_interband_ε2_from_800_to_2500_nm": 28}, "structure": {"cell": {"a": 4.551, "b": 4.71, "c": 11.688}, "sites": [["Ba", "2a", 0, 0, 0], ["Mg", "2b", 0, 0.5, 0.2516], ["Ag", "2a", 0, 0, 0.6173], ["Al", "2a", 0, 0, 0.3836], ["Al", "2b", 0, 0.5, 0.7513]], "relaxed_in": "r²SCAN", "starting_structure": "a calculated one from the Alexandria database"}, "ground_state": {"method": "r²SCAN", "program": "dft", "energy_above_hull_meV_per_atom": 36, "magnetic_order": "ferromagnetic", "kind_of_order_is_decided_in_this_method": false}, "notes_on_the_results": {"notes": ["The free electrons' plasma energy is 4.29 eV (4.1 along a, 4.3 along b and 4.6 along c). The plasmon is given for light polarised along c, where the crystal conducts best. With the transitions between bands, the lowest plasmon lies at 10.54 eV, where that polarisation's ε₁ rises through zero and ε₂, with the free electrons' part, is 0.54.", "Up to 8 eV, the mean ε₂ of the transitions between bands has a local peak of 23 at 2.0 eV. For light polarised along c, the ε₂ of the transitions between bands is already over 1 at 0.3 eV, the lowest energy that is looked at, so no onset is given. A clear window, in which it stays under 1 just above the plasmon, is looked for only where the plasmon lies under 5 eV.", "At 633 nm, by axis, ε is 0.17 + 34i along a, −1.9 + 21i along b and −2.6 + 14i along c. Depending on the polarisation, it reflects 62% along a, 56% along b and 52% along c, a contrast of 10 points.", "The absorption of a small sphere of it in water has no strong, clear peak between 0.5 and 5 eV, but rises to 144 μm² per μm³ by 5 eV. The sphere's plasmon needs ε₁ near −3.5 and a small ε₂.", "From 0.77 eV to 1.33 eV, ε₁ is negative for one polarisation and positive for another, and that is the widest of several such stretches. But to count as hyperbolic it has to be larger in size than ε₂ in both, and no such range is 0.05 eV wide. Within that stretch it comes nearest at 1.00 eV, where ε is 8.0 + 31i along a, 3.9 + 31i along b and −20 + 30i along c.", "The remaining notes are on the crystal's structure and ground state.", "The magnetic order is undecided, since no order with opposed spins was tried. DFT often gives a metal weak moments that the real one lacks, so this one's may not be real."]}, "run_times": {"this_property": ["r²SCAN single point with independent-particle optics (5 atoms, 864 k-points, 65 bands, k·p interpolation between the k-points, spin-polarised): 2.5 min on 4 vCPUs (AMD EPYC)."]}}